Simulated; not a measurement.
{"formula": "MoRhP2", "space_group": "P6_3/mmc", "property": "Bader charges", "method": {"name": "r²SCAN, with Bader's analysis of the density", "program": "our DFT code", "known_error": "In our tests on over 100 crystals, our DFT code's and VASP's mean charges of an element differed by 0.01 e in the median, and by about 0.3 e at most, in perchlorates, where our DFT code's match a calculation with all the electrons."}, "notes": ["A Bader charge is not an oxidation state: in a salt it's usually smaller, and in an alloy it also counts how the atoms share the space.", "Our own script averages the atoms' charges, and gives any maximum of the density on a bond between two like atoms of a non-metal or metalloid to those atoms.", "Electrons between the atoms, as in an electride, count as an atom's unless the density has a maximum there."], "values": {"mean_charges_e": {"Mo": 0.91, "Rh": -0.01, "P": -0.45}, "mean_basin_volumes_Å3": {"Mo": 13.8, "Rh": 14.3, "P": 14.9}}, "structure": {"cell": {"a": 3.388, "c": 11.63}, "sites": [["Mo", "2b", 0, 0, 0.25], ["Rh", "2a", 0, 0, 0], ["P", "4f", "1/3", "2/3", 0.1206]], "relaxed_in": "r²SCAN", "starting_structure": "a calculated one from the Alexandria database"}, "ground_state": {"method": "r²SCAN", "program": "our DFT code", "energy_above_hull_meV_per_atom": 70, "magnetic_order": "none"}, "run_times": {"this_property": ["Our DFT code, r²SCAN single point with Bader charges (8 atoms, 1,125 k-points): 39 s on 4 vCPUs (Intel Xeon)."]}}